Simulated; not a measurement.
{"formula": "LiHgPO4", "space_group": "P-42_1m", "property": "Seebeck coefficient against doping and temperature", "of": {"carriers": "holes"}, "method": {"name": "Boltzmann equation at a constant relaxation time, on HSE06's bands with spin–orbit coupling, as our own script fitted them to its levels and r²SCAN's", "program": "The DFT code and BoltzTraP2 26.3.1", "known_error": "In our only tests with gaps over 1 eV in r²SCAN, on three oxides and TiCoSb, whose gaps reach 2.2 eV, it fell short of all 14 measured coefficients, typically by a third. Our checks add no k-points between the lines that a note describes, so a value can occasionally be off by several times what they show, above all where many bands cross near an edge, as in a supercell."}, "notes": ["Each mass is that of one parabolic band with as many holes and the same conductivity or Seebeck coefficient.", "While one sign of carrier conducts, the coefficient depends on how the relaxation time changes with energy, and not on its length. The second set of values has scattering in proportion to the density of states, which in doped crystals missed measurements by more, nearly always falling short, and sometimes had the wrong sign.", "Doping only moves the Fermi level in the static crystal's bands, which is crude at 10²¹ per cm³. Phonon drag and polarons are left out, and whether the crystal can be so doped or so heated isn't calculated.", "The remaining notes are on the crystal's structure and ground state.", "The gap in r²SCAN is typically 20 to 30% too narrow, by our tests."], "caution": "Some of these results are doubtful; see the notes after them.", "values": {"net_doping_per_cm3": [1e+18, 1e+19, 1e+20, 1e+21], "seebeck_coefficient_microvolt_per_K": {"300 K": [705, 507, 311, 128], "600 K": [777, 578, 380, 184], "900 K": [810, 611, 413, 214]}, "seebeck_coefficient_with_scattering_by_density_of_states_microvolt_per_K": {"300 K": [671, 473, 280, 118], "600 K": [760, 562, 365, 175], "900 K": [797, 599, 400, 204]}, "seebeck_coefficient_by_axis_microvolt_per_K": {"a": {"300 K": [null, null, null, 128], "600 K": [778, 579, 381, 185], "900 K": [810, 612, 413, 215]}, "c": {"300 K": [null, null, null, null], "600 K": [null, null, null, null], "900 K": [null, null, null, null]}}, "conductivity_over_relaxation_time_1e18_per_ohm_m_s": {"300 K": [0.017, 0.17, 1.7, 17], "600 K": [0.017, 0.17, 1.7, 17], "900 K": [0.016, 0.16, 1.6, 16]}, "conductivity_over_relaxation_time_by_axis_1e18_per_ohm_m_s": {"a": {"300 K": [null, null, null, 25], "600 K": [0.025, 0.25, 2.5, 25], "900 K": [0.024, 0.24, 2.4, 24]}, "c": {"300 K": [null, null, null, null], "600 K": [null, null, null, null], "900 K": [null, null, null, null]}}, "fermi_level_below_the_valence_band_top_eV": {"300 K": [-0.15, -0.09, -0.03, 0.06], "600 K": [-0.35, -0.23, -0.11, 0.04], "900 K": [-0.56, -0.38, -0.2, 0.0]}, "conductivity_mass_in_electron_masses": {"300 K": [1.7, 1.7, 1.7, 1.7], "600 K": [1.7, 1.7, 1.7, 1.7], "900 K": [1.7, 1.7, 1.7, 1.7]}, "seebeck_mass_in_electron_masses": {"300 K": [5.2, 5.2, 5.2, 4.9], "600 K": [4.5, 4.5, 4.5, 4.2], "900 K": [3.9, 3.9, 3.8, 3.6]}, "highest_power_factor_over_relaxation_time_1e10_W_per_m_K2_s": {"300 K": 28, "600 K": 56, "900 K": 74}, "doping_at_that_power_factor_per_cm3": {"300 K": 7e+20, "600 K": 1e+21, "900 K": 1e+21}, "seebeck_coefficient_at_that_power_factor_microvolt_per_K": {"300 K": 151, "600 K": 184, "900 K": 214}, "gap_of_these_bands_eV": 3.6}, "structure": {"cell": {"a": 4.606, "c": 8.086}, "sites": [["Li", "2a", 0, 0, 0], ["Hg", "2c", 0, 0.5, 0.3363], ["P", "2c", 0, 0.5, 0.7621], ["O", "4e", 0.1836, 0.6836, 0.6396], ["O", "4e", 0.3072, 0.8072, 0.1287]], "relaxed_in": "r²SCAN", "starting_structure": "a measured one from the Crystallography Open Database"}, "ground_state": {"method": "r²SCAN", "program": "dft", "energy_above_hull_meV_per_atom": 0, "magnetic_order": "none"}, "notes_on_the_results": {"notes": ["The bands are r²SCAN's, corrected by a fit to HSE06's own levels at 49 k-points. Near the edges the fit misses a point that is left out of it by about 2 meV, on average.", "The bands have a gap of 3.60 eV, against a gap of 2.46 eV in r²SCAN with spin–orbit coupling.", "Within 0.3 eV of their top, the valence bands have maxima at a point near k = (0.45, 0, 0.04) (4 valleys, in one spin–orbit branch). Here k is in the reciprocal axes of the conventional cell. Valleys with a barrier of under 15 meV between them count as one. Where the coupling parts the spins, a valley that is named for a point may lie beside it. Where two bands cross, the interpolation can make the crossing look like a valley.", "The sums count the calculated bands' states within 1.2 eV of the band edges, with BoltzTraP2's limit on the Fermi function's argument (fd._FD_XMAX) set to 60. For the second set, our script finds the mean squared velocity at each energy in bins of 0.005 meV, on up to eight randomly shifted k-meshes.", "BoltzTraP2 interpolated the bands from 367 k-points that symmetry leaves distinct, and misses further points near the edges by about 2 meV. The crystal's lattice planes lie up to 8.1 Å apart, so each k-point near a band edge was put on a line of 12 across the zone, at right angles to those planes. As a check, the sums were repeated with lines of half as many, and with a Fourier series that is smoother from one line to the next, each time with other random shifts. That changes the given tables of Seebeck coefficients and conductivities by 4% or less, with a coefficient's size taken as at least 86 μV/K and at most 500. Any that it changes by over 5%, or doesn't give, is null, as is an axis's coefficient wherever its conductivity is. So is any mass or power factor that rests on one, or itself changes by over 10%, or whose best doping isn't settled. The values along an axis are null wherever it conducts under 2% as well as the best, since the fit's errors of a few meV can exceed the bands' own dispersion along it.", "The values without an axis are for grains of all orientations side by side. It can conduct under 5% as well along c as it does at best, so the coefficient there is of little use.", "The highest power factor is sought among the dopings of 10¹⁷ to 10²¹ per cm³ that give the coefficient the carriers' own sign, and leave the Fermi level within 0.5 eV of the gap. At 600 and 900 K it is still rising at one of those limits."]}, "run_times": {"this_property": ["r²SCAN+SOC single point with band energies, 5 runs (14 atoms, 75 k-points): from 5 s (bands at 6 k-points) to 24 s (bands at 101 k-points) on 16 vCPUs (AMD EPYC), summing to 75 s.", "Gaussian-process model of a hybrid's correction to the bands, 3 runs: 2 to 3 s each on 4 vCPUs (AMD EPYC), summing to 7 s.", "HSE06+SOC single point with band energies, 2 runs (14 atoms, 18 k-points, light settings): 2.0 min (bands at 19 k-points) and 2.2 min (bands at 24 k-points) on 16 vCPUs (AMD EPYC).", "r²SCAN+SOC single point with band energies, 2 runs (14 atoms, 75 k-points): 73 s (bands at 91 k-points) and 73 s (bands at 90 k-points) on 16 vCPUs (Intel Xeon).", "BoltzTraP2, band interpolation and Boltzmann transport, 3 runs (14 atoms, 16 bands): from 24 s (367 irreducible k-points) to 31 s (266 irreducible k-points) on 4 vCPUs (AMD EPYC), summing to 81 s.", "BoltzTraP2, band interpolation and search for valleys (14 atoms, 16 bands, 192 irreducible k-points): 3 s on 4 vCPUs (AMD EPYC).", "Together these used 2.2 vCPU-hours."]}}